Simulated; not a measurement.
{"material": "amorphous Si₀.₆Al₀.₄O₁.₁N₀.₄₇ on GaN", "family": "amorphous insulators on GaN and silicon carbide", "design": {"channel": "GaN", "host": "Si", "guest": "Al", "share": 0.4, "nitrogen": 0.3}, "what": "one cell of amorphous Si₀.₆Al₀.₄O₁.₁N₀.₄₇", "formula": "Al19N23O52Si29", "method": "Quenched from the melt with the learned potential PET-MAD, which also gave the vibrations, and relaxed with its cell in r²SCAN (our DFT code). The gap with vibrations is from one snapshot, so its difference from the gap at rest is noisy. A gap is at Γ. It passes over one filled level for every 20 anions, and up to as many empty ones that are spread over fewer than ten atoms. The optical permittivity is from r²SCAN in VASP.", "check_against_measurements": {"summary": "Barriers for holes were compared with 18 photoemission values from three groups, mostly of simple oxides on GaN. A change of insulator within one group's values was 0.63 eV off, against 1.03 eV for predicting no change, but among the metal oxides alone it was hardly better than predicting no change. Barriers for electrons failed the same check (1.6 eV off, no better than no change), and oxynitrides, the interface's own dipole and the other properties are unchecked.", "properties": {"barrier for holes": {"bar": "missed, with an error in a change of 0.63 eV, where 0.5 was allowed and predicting no change gives 1.03", "least_change_taken_as_resolved": "0.65 eV"}}, "failed": {"barrier for electrons": "an error in a change of 1.63 eV, against a bar of 0.50 and 1.60 for predicting no change"}}, "known_limit": "Against 12 measured cases on GaN and SiC, ten of this method's conduction edges were within about 0.8 eV, as often high as low. MgO's was about 3 eV too low, and that of an oxide of Al and Ti 1.5 eV too high. So a change in the barrier for electrons between insulators was no better than predicting none.", "caveats": ["By our own rule, a cell is partly crystallised if its cations' strongest Bragg peak is over half a perfect crystal's. Glassy ones have 0.15 to 0.4 of it, and some lie between.", "The hybrid's gaps of these glasses can miss those of real films by about 2 eV either way. Silica's is 9.9 eV against a measured 8.9 (Afanas'ev and Stesmans, 2000), and MgO's barriers on GaN are 2.3 eV for holes and 0.1 for electrons, against a measured 1.2 and 2.8 (Supardan and colleagues, 2019)."], "quench_ps": 13.8, "partly_crystallised": false, "density_g_cm3": 2.4, "optical_permittivity_zz": 2.598, "gap_ev": {"r2scan": 3.494, "hse06": 4.406, "dielectric_dependent_pbe0": 6.365, "dielectric_dependent_pbe0_with_vibrations": 6.353}, "cations": {"Al": {"anions_around": 4.053, "median_bond_angstrom": 1.828}, "Si": {"anions_around": 3.966, "median_bond_angstrom": 1.648}}, "largest_force_left_ev_angstrom": 0.058, "structure_from_learned_potential": {"lattice_angstrom": [[12.018, 0.0, 0.0], [0.0, 12.018, 0.0], [0.0, 0.0, 12.018]], "sites_fractional": [["O", 0.5535, 0.6424, 0.4536], ["Si", 0.1268, 0.0806, 0.9373], ["O", 0.3548, 0.5774, 0.3857], ["Si", 0.1096, 0.1626, 0.5236], ["Si", 0.3377, 0.4054, 0.7849], ["Si", 0.595, 0.9365, 0.8522], ["Al", 0.2005, 0.7401, 0.0749], ["O", 0.6585, 0.4427, 0.4033], ["N", 0.7293, 0.2929, 0.242], ["O", 0.497, 0.8707, 0.5457], ["Si", 0.4501, 0.1616, 0.149], ["Si", 0.6814, 0.7426, 0.748], ["Si", 0.4595, 0.9719, 0.6354], ["Si", 0.9297, 0.4672, 0.1074], ["O", 0.0506, 0.4458, 0.5532], ["O", 0.0451, 0.9682, 0.981], ["Al", 0.867, 0.042, 0.605], ["O", 0.8702, 0.9838, 0.756], ["Al", 0.7199, 0.5148, 0.7625], ["O", 0.1505, 0.1915, 0.2021], ["O", 0.3752, 0.3155, 0.6898], ["Si", 0.8661, 0.2515, 0.2158], ["Al", 0.3919, 0.5875, 0.1255], ["O", 0.0237, 0.556, 0.1594], ["Al", 0.078, 0.118, 0.2984], ["Si", 0.6983, 0.3115, 0.3802], ["Al", 0.9288, 0.228, 0.4553], ["Si", 0.3462, 0.5116, 0.5008], ["O", 0.0434, 0.6803, 0.3481], ["N", 0.8141, 0.3186, 0.4627], ["O", 0.2586, 0.3999, 0.5105], ["O", 0.399, 0.4556, 0.0729], ["Al", 0.5885, 0.5051, 0.5161], ["O", 0.8722, 0.5643, 0.429], ["O", 0.2537, 0.0428, 0.9596], ["N", 0.6079, 0.2143, 0.4372], ["O", 0.0721, 0.7976, 0.107], ["Al", 0.1398, 0.5318, 0.0593], ["O", 0.4887, 0.6167, 0.2264], ["N", 0.2273, 0.6181, 0.165], ["N", 0.2191, 0.4704, 0.7433], ["O", 0.3665, 0.2379, 0.0776], ["Si", 0.4912, 0.901, 0.3975], ["Si", 0.2937, 0.5917, 0.7235], ["Si", 0.1151, 0.5887, 0.2729], ["Si", 0.4782, 0.1715, 0.3952], ["N", 0.4258, 0.7974, 0.3438], ["Si", 0.868, 0.0517, 0.2299], ["O", 0.6389, 0.862, 0.4037], ["O", 0.1506, 0.6466, 0.9647], ["N", 0.4069, 0.5327, 0.7928], ["O", 0.3316, 0.9907, 0.6032], ["O", 0.7908, 0.6611, 0.7667], ["O", 0.8582, 0.175, 0.8575], ["Si", 0.4398, 0.7953, 0.991], ["O", 0.846, 0.7776, 0.3845], ["Si", 0.7775, 0.0931, 0.7902], ["Al", 0.0942, 0.2759, 0.1043], ["Si", 0.6945, 0.2184, 0.1194], ["O", 0.7773, 0.9661, 0.2818], ["N", 0.0805, 0.2056, 0.9695], ["O", 0.0721, 0.0674, 0.8092], ["N", 0.7034, 0.5008, 0.6153], ["O", 0.6669, 0.0508, 0.8605], ["O", 0.8075, 0.5051, 0.077], ["Al", 0.7191, 0.4398, 0.9787], ["O", 0.1697, 0.0698, 0.4337], ["O", 0.9547, 0.7129, 0.5657], ["N", 0.0062, 0.5709, 0.7707], ["N", 0.9952, 0.9952, 0.2172], ["O", 0.0094, 0.3556, 0.7868], ["O", 0.5287, 0.8915, 0.9635], ["Si", 0.3259, 0.3552, 0.0314], ["O", 0.5308, 0.0814, 0.6164], ["N", 0.6245, 0.508, 0.8839], ["N", 0.7548, 0.1313, 0.6594], ["Si", 0.3123, 0.2806, 0.5759], ["Al", 0.7949, 0.4643, 0.4952], ["O", 0.4587, 0.4496, 0.533], ["O", 0.8229, 0.4462, 0.8535], ["Al", 0.3157, 0.0584, 0.4737], ["O", 0.0066, 0.7937, 0.7974], ["O", 0.4543, 0.2177, 0.2702], ["N", 0.9574, 0.3394, 0.1543], ["O", 0.6909, 0.7743, 0.6202], ["O", 0.3301, 0.3372, 0.8987], ["Al", 0.9953, 0.2141, 0.8449], ["Al", 0.5996, 0.7673, 0.5145], ["O", 0.6941, 0.8476, 0.8296], ["Si", 0.4537, 0.6638, 0.3461], ["Al", 0.1061, 0.6811, 0.831], ["Al", 0.9262, 0.6898, 0.7041], ["Al", 0.6411, 0.157, 0.5722], ["N", 0.37, 0.2036, 0.4798], ["N", 0.0798, 0.2654, 0.4302], ["N", 0.4567, 0.6604, 0.9854], ["Si", 0.066, 0.9286, 0.1218], ["Al", 0.0833, 0.4541, 0.6899], ["O", 0.1984, 0.2123, 0.615], ["N", 0.8159, 0.1391, 0.129], ["Si", 0.5133, 0.59, 0.8685], ["N", 0.1412, 0.4735, 0.3355], ["N", 0.3189, 0.8386, 0.0387], ["O", 0.5786, 0.1506, 0.1106], ["O", 0.0028, 0.4727, 0.9809], ["O", 0.6962, 0.3051, 0.0177], ["Al", 0.991, 0.9398, 0.83], ["Si", 0.9331, 0.6823, 0.4333], ["O", 0.8125, 0.9593, 0.502], ["O", 0.1932, 0.3897, 0.0647], ["O", 0.1922, 0.9701, 0.1527], ["Si", 0.1196, 0.3994, 0.4445], ["O", 0.2314, 0.7025, 0.7644], ["O", 0.3139, 0.6067, 0.5905], ["Si", 0.2981, 0.9767, 0.0715], ["Si", 0.9554, 0.466, 0.8533], ["Si", 0.7768, 0.8919, 0.3938], ["O", 0.5626, 0.687, 0.7791], ["N", 0.4474, 0.0302, 0.3889], ["O", 0.401, 0.0363, 0.1309], ["O", 0.4957, 0.9301, 0.76], ["N", 0.9826, 0.1253, 0.5645], ["N", 0.9192, 0.1607, 0.3156]]}, "structure_after_r2scan": {"lattice_angstrom": [[11.954, -0.145, -0.064], [-0.145, 12.174, -0.088], [-0.064, -0.088, 11.801]], "sites_fractional": [["O", 0.5573, 0.6462, 0.457], ["Si", 0.1279, 0.0791, 0.9327], ["O", 0.3597, 0.5739, 0.3805], ["Si", 0.1091, 0.1633, 0.5266], ["Si", 0.3375, 0.4095, 0.7851], ["Si", 0.5971, 0.9362, 0.8617], ["Al", 0.1973, 0.7403, 0.0791], ["O", 0.6583, 0.44, 0.4017], ["N", 0.7273, 0.2905, 0.2394], ["O", 0.5044, 0.8789, 0.5508], ["Si", 0.4468, 0.1641, 0.1449], ["Si", 0.684, 0.7457, 0.7555], ["Si", 0.4588, 0.975, 0.6433], ["Si", 0.93, 0.4624, 0.1085], ["O", 0.0485, 0.4392, 0.548], ["O", 0.0425, 0.9689, 0.9796], ["Al", 0.8681, 0.0399, 0.6036], ["O", 0.8694, 0.9798, 0.7563], ["Al", 0.7176, 0.5197, 0.7642], ["O", 0.147, 0.1919, 0.1983], ["O", 0.3788, 0.3211, 0.6899], ["Si", 0.8633, 0.2494, 0.215], ["Al", 0.3924, 0.5901, 0.1277], ["O", 0.0245, 0.5528, 0.1611], ["Al", 0.0738, 0.1248, 0.2994], ["Si", 0.6977, 0.3103, 0.3803], ["Al", 0.9275, 0.2293, 0.4584], ["Si", 0.3475, 0.5098, 0.497], ["O", 0.048, 0.6795, 0.3486], ["N", 0.8168, 0.3219, 0.4617], ["O", 0.2606, 0.3962, 0.5066], ["O", 0.4004, 0.4572, 0.0802], ["Al", 0.5916, 0.5088, 0.5139], ["O", 0.8713, 0.5639, 0.4186], ["O", 0.2532, 0.0368, 0.9553], ["N", 0.6078, 0.2134, 0.4409], ["O", 0.0701, 0.7998, 0.107], ["Al", 0.1393, 0.5309, 0.0578], ["O", 0.4946, 0.6255, 0.2259], ["N", 0.228, 0.6196, 0.1674], ["N", 0.2179, 0.47, 0.7418], ["O", 0.361, 0.2406, 0.0783], ["Si", 0.4914, 0.9028, 0.4015], ["Si", 0.2929, 0.5913, 0.7223], ["Si", 0.1184, 0.5873, 0.2743], ["Si", 0.4771, 0.1691, 0.3963], ["N", 0.424, 0.7964, 0.3524], ["Si", 0.8643, 0.0515, 0.2249], ["O", 0.6413, 0.8622, 0.404], ["O", 0.1479, 0.6459, 0.9653], ["N", 0.4057, 0.5365, 0.7939], ["O", 0.33, 0.9862, 0.6068], ["O", 0.791, 0.6642, 0.7744], ["O", 0.8633, 0.1733, 0.8559], ["Si", 0.4398, 0.796, 0.998], ["O", 0.8467, 0.7743, 0.3749], ["Si", 0.7797, 0.0885, 0.7916], ["Al", 0.0931, 0.2747, 0.0989], ["Si", 0.6927, 0.2181, 0.1117], ["O", 0.7751, 0.961, 0.273], ["N", 0.0876, 0.2053, 0.9597], ["O", 0.0752, 0.059, 0.8024], ["N", 0.7086, 0.5065, 0.6137], ["O", 0.671, 0.0496, 0.868], ["O", 0.8082, 0.5022, 0.0813], ["Al", 0.7176, 0.4398, 0.9788], ["O", 0.166, 0.0686, 0.4384], ["O", 0.952, 0.7119, 0.5629], ["N", 0.0035, 0.569, 0.7671], ["N", 0.9923, 0.9986, 0.2151], ["O", 0.0054, 0.3556, 0.7824], ["O", 0.53, 0.8927, 0.9741], ["Si", 0.3249, 0.358, 0.0343], ["O", 0.5233, 0.0895, 0.6305], ["N", 0.623, 0.5119, 0.8878], ["N", 0.7535, 0.1215, 0.658], ["Si", 0.3139, 0.2816, 0.5754], ["Al", 0.7971, 0.466, 0.4923], ["O", 0.4608, 0.4527, 0.5321], ["O", 0.8191, 0.4473, 0.8519], ["Al", 0.3135, 0.0556, 0.4777], ["O", 0.007, 0.791, 0.7959], ["O", 0.4559, 0.2157, 0.2702], ["N", 0.9569, 0.3358, 0.1521], ["O", 0.696, 0.7802, 0.6267], ["O", 0.3313, 0.3419, 0.8993], ["Al", 0.9998, 0.2126, 0.8339], ["Al", 0.6023, 0.7727, 0.5192], ["O", 0.6953, 0.848, 0.8422], ["Si", 0.4566, 0.6665, 0.3486], ["Al", 0.1052, 0.6805, 0.8293], ["Al", 0.9235, 0.6874, 0.7026], ["Al", 0.6369, 0.1572, 0.5784], ["N", 0.3685, 0.2004, 0.4809], ["N", 0.0818, 0.26, 0.4258], ["N", 0.4552, 0.6632, 0.9892], ["Si", 0.0638, 0.9296, 0.1221], ["Al", 0.081, 0.4524, 0.687], ["O", 0.1991, 0.2164, 0.6191], ["N", 0.811, 0.138, 0.1244], ["Si", 0.5137, 0.5932, 0.8722], ["N", 0.1438, 0.4731, 0.3351], ["N", 0.3174, 0.838, 0.0426], ["O", 0.5728, 0.1552, 0.0992], ["O", 0.0023, 0.469, 0.9797], ["O", 0.6987, 0.3041, 0.0101], ["Al", 0.9915, 0.9354, 0.828], ["Si", 0.9326, 0.6817, 0.4275], ["O", 0.827, 0.9553, 0.4935], ["O", 0.1922, 0.3917, 0.0646], ["O", 0.1911, 0.9721, 0.1539], ["Si", 0.1211, 0.3945, 0.4404], ["O", 0.231, 0.7003, 0.7624], ["O", 0.3119, 0.6038, 0.5867], ["Si", 0.2959, 0.9752, 0.0707], ["Si", 0.9524, 0.4643, 0.85], ["Si", 0.7804, 0.888, 0.3863], ["O", 0.564, 0.6877, 0.7808], ["N", 0.4463, 0.029, 0.3918], ["O", 0.3994, 0.0388, 0.1295], ["O", 0.4967, 0.929, 0.7673], ["N", 0.9809, 0.134, 0.5729], ["N", 0.9135, 0.1597, 0.316]]}, "run_times": ["r²SCAN and HSE06 on the channel's crystal in our DFT code (4 atoms): 11 s on 16 vCPUs (Intel Xeon).", "melt, quench and vibrations of the glass with PET-MAD, 6 runs (123 atoms): 1,863 to 3,898 s each on 4 vCPUs (AMD EPYC).", "r²SCAN relaxation of the glass in our DFT code, 6 runs (123 atoms): 107 to 436 s each on 16 vCPUs (AMD EPYC, Intel Xeon).", "levels of the glass in our DFT code, once with HSE06 and twice with dielectric-dependent PBE0, 6 runs (123 atoms): 166 to 406 s each on 16 vCPUs (AMD EPYC, Intel Xeon).", "melt and quench of the insulator on the channel with PET-MAD, 10 runs (304 atoms): 1,419 to 1,683 s each on 16 vCPUs (AMD EPYC).", "r²SCAN relaxation of the stack in our DFT code, 10 runs (394 atoms): 332 to 1,007 s each on 16 vCPUs (Intel Xeon)."]}